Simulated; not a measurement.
{"formula": "C4H4O6Pb", "space_group": "P2_12_12_1", "property": "band gap under pressure", "method": {"name": "r²SCAN+rVV10, from cells of slightly less and more volume with the shape and atoms relaxed, at 0 K", "program": "dft", "known_error": "In our tests of r²SCAN on nine mostly stiff crystals without moments, the gap's dE/d ln V was on average 1.0 eV from the measured one and its dE/dP 7 meV per GPa, though a soft crystal's error per GPa can be many times that."}, "notes": ["The slopes leave out spin–orbit coupling, which can change them.", "The remaining notes are on the crystal's structure and ground state.", "The gap in r²SCAN+rVV10 is typically 20 to 30% too narrow, by our tests.", "With spin–orbit coupling a gap in r²SCAN+rVV10 is usually too narrow, so it needn't be nearer the real one than the gap without."], "caution": "Some of these results are doubtful; see the notes after them.", "structure": {"cell": {"a": 8.028, "b": 8.181, "c": 8.707}, "sites": [["Pb", "4a", 0.0929, 0.202, 0.2542], ["H", "4a", 0.0306, 0.6012, 0.7171], ["H", "4a", 0.0112, 0.8422, 0.8416], ["H", "4a", 0.1216, 0.8701, 0.464], ["H", "4a", 0.1261, 0.6145, 0.9765], ["C", "4a", 0.0388, 0.0279, 0.6992], ["C", "4a", 0.0707, 0.4975, 0.9428], ["C", "4a", 0.1856, 0.1294, 0.6383], ["C", "4a", 0.2193, 0.3858, 0.9151], ["O", "4a", 0.0277, 0.9439, 0.4318], ["O", "4a", 0.0976, 0.8832, 0.7679], ["O", "4a", 0.1476, 0.2628, 0.5745], ["O", "4a", 0.1695, 0.9266, 0.1472], ["O", "4a", 0.1704, 0.561, 0.3262], ["O", "4a", 0.2236, 0.2507, 0.9859]], "relaxed_in": "r²SCAN+rVV10", "starting_structure": "a measured one from the Crystallography Open Database"}, "values": {"gap_slope_with_pressure_meV_per_GPa": -43.4, "gap_slope_with_log_volume_eV": 1.52, "least_direct_gap_slope_with_log_volume_eV": null, "hydrostatic_bulk_modulus_GPa": 35.1}, "ground_state": {"method": "r²SCAN+rVV10", "program": "dft", "energy_above_hull_meV_per_atom": 133, "band_gap_eV": 4.3, "band_gap_with_spin_orbit_eV": 3.97, "magnetic_order": "none"}, "notes_on_the_results": {"notes": ["With 2% less and more volume (steps of 0.02 in ln V), and the shape and atoms relaxed, the pressure changes by +0.77 and −0.63 GPa, which is a bulk modulus of 35.1 GPa. Each 1% of volume changes a by 0.02%, b by 0.50% and c by 0.48%.", "The r²SCAN+rVV10 gap changes by −32 meV when squeezed and by +29 meV when stretched, so dE/d ln V is 1.52 eV and dE/dP is −43.4 meV per GPa.", "The least direct gap changes by −35 meV when squeezed and by +22 meV when stretched. Those make no single slope. The squeezed side alone gives a dE/d ln V of 1.75 eV and the stretched side 1.08, and neither counts as a result.", "The remaining notes are on the crystal's structure and ground state.", "The ground state's band edges weren't searched for again with spin–orbit coupling, so its gap with that may be too wide."]}, "run_times": {"this_property": ["r²SCAN+rVV10 relaxation in a fixed cell, 6 runs (60 atoms, 96 k-points): from 40 s (2 steps) to 5.9 min (9 steps) on 16 vCPUs, summing to 15 min.", "r²SCAN+rVV10 single point with band energies, 3 runs (60 atoms, 3×3×3 k-mesh, bands at 33 k-points): 17 to 39 s each on 16 vCPUs, summing to 74 s.", "Together these used 4.2 vCPU-hours."]}}